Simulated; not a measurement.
{"formula": "LaMgPd4Zn2", "space_group": "R-3m", "property": "Bader charges", "method": {"name": "r²SCAN, with Bader's analysis of the density", "program": "our DFT code", "known_error": "In our tests on over 100 crystals, our DFT code's and VASP's mean charges of an element differed by 0.01 e in the median, and by about 0.3 e at most, in perchlorates, where our DFT code's match a calculation with all the electrons."}, "notes": ["Sites are numbered by element in the order of the structure's list, and are given only where an element's atoms differ by 0.05 e or more.", "A Bader charge is not an oxidation state: in a salt it's usually smaller, and in an alloy it also counts how the atoms share the space.", "Our own script averages the atoms' charges, and gives any maximum of the density on a bond between two like atoms of a non-metal or metalloid to those atoms.", "Electrons between the atoms, as in an electride, count as an atom's unless the density has a maximum there."], "structure": {"cell": {"a": 4.327, "c": 26.119}, "sites": [["La", "3a", 0, 0, 0], ["Mg", "3b", 0, 0, 0.5], ["Pd", "6c", 0, 0, 0.129], ["Pd", "6c", 0, 0, 0.4015], ["Zn", "6c", 0, 0, 0.2357]], "relaxed_in": "r²SCAN", "starting_structure": "a calculated one from the Alexandria database"}, "values": {"mean_charges_e": {"La": 1.54, "Mg": 1.6, "Pd": -0.91, "Zn": 0.25}, "charges_of_unlike_sites_e": {"Pd1": -0.84, "Pd2": -0.98}, "mean_basin_volumes_Å3": {"La": 22.2, "Mg": 5.2, "Pd": 21.5, "Zn": 13.9}}, "ground_state": {"method": "r²SCAN", "program": "our DFT code", "energy_above_hull_meV_per_atom": 63, "magnetic_order": "none"}, "run_times": {"this_property": ["Our DFT code, r²SCAN single point with Bader charges (8 atoms, 722 k-points): 21 s on 4 vCPUs (AMD EPYC)."]}}